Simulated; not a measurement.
{"formula": "C12H8Ag3N3O7", "space_group": "P-1", "property": "band gap under pressure", "method": {"name": "r²SCAN+rVV10, from cells of slightly less and more volume with the shape and atoms relaxed, at 0 K", "program": "dft", "known_error": "In our tests of r²SCAN on nine mostly stiff crystals without moments, the gap's dE/d ln V was on average 1.0 eV from the measured one and its dE/dP 7 meV per GPa, though a soft crystal's error per GPa can be many times that."}, "notes": ["Its molecules, chains or layers are only weakly bound to one another, so the modulus, and any slope per GPa, is rough.", "The remaining notes are on the crystal's structure and ground state.", "r²SCAN+rVV10 puts Cu's and Ag's filled d levels too high, so such a compound's gap is typically 0.6 to 1.1 eV too narrow, and can close."], "caution": "Some of these results are doubtful; see the notes after them.", "structure": {"cell": {"a": 7.91, "b": 10.168, "c": 10.408, "alpha": 64.44, "beta": 71.38, "gamma": 82.15}, "sites": [["Ag", "2i", 0.0117, 0.369, 0.4746], ["Ag", "2i", 0.2504, 0.1224, 0.5019], ["Ag", "2i", 0.3616, 0.3882, 0.5131], ["C", "2i", -0.0022, 0.0793, 0.2023], ["C", "2i", 0.0288, 0.8161, 0.0455], ["C", "2i", 0.0466, 0.2678, 0.7893], ["C", "2i", 0.0699, 0.1615, 0.0513], ["C", "2i", 0.1963, 0.8801, 0.986], ["C", "2i", 0.2285, 0.3609, 0.1887], ["C", "2i", 0.2414, 0.5356, 0.923], ["C", "2i", 0.2592, 0.9625, 0.8339], ["C", "2i", 0.3099, 0.4169, 0.0226], ["C", "2i", 0.33, 0.5847, 0.7723], ["C", "2i", 0.457, 0.5953, 0.1861], ["C", "2i", 0.462, 0.3502, 0.9657], ["O", "2i", 0.0569, 0.7152, 0.2866], ["O", "2i", 0.1023, 0.4339, 0.2357], ["O", "2i", 0.14, 0.8752, 0.4901], ["O", "2i", 0.2064, 0.3088, 0.7425], ["O", "2i", 0.2982, 0.2469, 0.2647], ["O", "2i", 0.3315, 0.7207, 0.4303], ["O", "2i", 0.4235, 0.9072, 0.4407], ["N", "2i", 0.1642, 0.9828, 0.7409], ["N", "2i", 0.2982, 0.8351, 0.4526], ["N", "2i", 0.4793, 0.5221, 0.7178], ["H", "2i", 0.0704, 0.0601, 0.2812], ["H", "2i", 0.1223, 0.5904, 0.9618], ["H", "2i", 0.2029, 0.2058, 1.0079], ["H", "2i", 0.274, 0.8692, 0.0588], ["H", "2i", 0.2795, 0.6775, 0.6931], ["H", "2i", 0.3364, 0.6434, 0.2335], ["H", "2i", 0.388, 1.0159, 0.7829], ["H", "2i", 0.4828, 0.7421, 0.9583]], "relaxed_in": "r²SCAN+rVV10", "starting_structure": "a measured one from the Crystallography Open Database"}, "values": {"gap_slope_with_pressure_meV_per_GPa": -61.6, "gap_slope_with_log_volume_eV": 1.14, "least_direct_gap_slope_with_log_volume_eV": 0.88, "hydrostatic_bulk_modulus_GPa": 18.4}, "ground_state": {"method": "r²SCAN+rVV10", "program": "dft", "energy_above_hull_meV_per_atom": 361, "band_gap_eV": 2.0, "magnetic_order": "none"}, "notes_on_the_results": {"notes": ["With 2% less and more volume (steps of 0.02 in ln V), and the shape and atoms relaxed, the pressure changes by +0.40 and −0.33 GPa, which is a bulk modulus of 18.4 GPa. Each 1% of volume changes a by 0.60%, b by 0.30% and c by 0.43%, and the angles too.", "The r²SCAN+rVV10 gap changes by −21 meV when squeezed and by +25 meV when stretched, so dE/d ln V is 1.14 eV and dE/dP is −61.6 meV per GPa.", "The least direct gap changes by −15 meV when squeezed and by +20 meV when stretched, so its dE/d ln V is 0.88 eV and its dE/dP is −47.7 meV per GPa.", "A slope of under 1 eV in the volume is within the method's error, so even its sign is unsure.", "The remaining notes are on the crystal's structure and ground state.", "Its volume ends 6% smaller than in the measured structure from which it began. The calculation leaves out thermal and zero-point expansion."]}, "run_times": {"this_property": ["r²SCAN+rVV10 relaxation in a fixed cell, 11 runs (66 atoms, 60 k-points): from 61 s (1 step) to 4.0 min (8 steps) on 16 vCPUs (Intel Xeon), summing to 29 min.", "r²SCAN+rVV10 single point with band energies, 3 runs (66 atoms, 18 k-points, bands at 65 k-points): 21 to 54 s each on 16 vCPUs, summing to 2.0 min.", "Together these used 8.3 vCPU-hours."]}}